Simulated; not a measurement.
{"formula": "Ba2Sc2Sn2O", "space_group": "I4/mmm", "property": "band gap", "method": {"name": "HSE06, without phonons or spin–orbit coupling, but for the values that name the coupling", "program": "dft", "known_error": "In our tests HSE06 closed several narrow gaps, of up to 0.3 eV, and an optical one of 0.75 eV. A zero can also be false where the real crystal has a lower symmetry."}, "notes": ["The calculation keeps the crystal's symmetry, so it could miss a gap that needs orbitals or charges to order, or atoms to pair."], "caution": "The crystal's structure or ground state is in some doubt; see the notes after the results.", "values": {"band_gap_eV": 0.0, "band_gap_with_spin_orbit_eV": 0.0}, "structure": {"cell": {"a": 4.629, "c": 18.158}, "sites": [["Ba", "4e", 0, 0, 0.1677], ["Sc", "4c", 0, 0.5, 0], ["Sn", "4e", 0, 0, 0.3885], ["O", "2a", 0, 0, 0]], "relaxed_in": "r²SCAN", "starting_structure": "a calculated one from the Alexandria database"}, "ground_state": {"method": "r²SCAN", "program": "dft", "energy_above_hull_meV_per_atom": 18, "band_gap_eV": 0.0, "band_gap_with_spin_orbit_eV": 0.0, "magnetic_order": "none"}, "notes_on_the_results": {"notes": ["The bands touch, cross or nearly do, so any gap is under 0.05 eV.", "The band edges aren't followed once the gap has closed, so how far the bands overlap or have crossed is unknown.", "When HSE06 is made self-consistent with spin–orbit coupling, any gap is still under 0.05 eV.", "The remaining notes are on the crystal's structure and ground state.", "The ground state's bands, in r²SCAN, touch or overlap only slightly, and that functional can close a real gap."]}, "run_times": {"this_property": ["HSE06 single point with band energies (7 atoms, 72 k-points, bands at 5 k-points): 19 s on 16 vCPUs (AMD EPYC).", "HSE06+SOC single point with band energies (7 atoms, 72 k-points, bands at 1 k-point): 86 s on 16 vCPUs (AMD EPYC).", "Together these used 28 vCPU-minutes."]}}